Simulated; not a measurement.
{"film": "amorphous In–Zn oxide (In:Zn = 5:1)", "defect": "one added H", "method": "Plane-wave PAW DFT in VASP 6.6.1, with the potentials In_d, Ga_d_GW, Zn, O and H, at 450 eV, in a periodic amorphous cell of about 72 metal atoms, made self-consistent at the one k-point (¼, ¼, ¼). Each run begins with a rough one in PBEsol, which in a charged cell gives a BRMIX warning, as it starts from neutral atoms. Every run is a single point at a structure that r²SCAN relaxed in our DFT code, in a cell that a learned potential had quenched. A defect's structure is a minimum from a search about one site. It needn't be the lowest there, nor its charge the stable one. The cell has one defect for about 100 O, and a uniform background cancels any charge. Its O are matched to the perfect film's by the least movement, which also names any vacant site, and a distance from the defect is from the nearest of that site and its H. r²SCAN and LAK are meta-GGAs, and HSE06 is a screened hybrid. A shift is a core electron's binding energy, as XPS sees it, less its element's mean in the perfect cell. An initial-state shift has no hole, and is that of the depth of r²SCAN's 1s level, for the metals too. A shift with the hole comes from the cost in total energy of taking an electron from one atom's O 1s, In 3d, Ga 2p or Zn 2p shell and out of the cell, while the valence electrons relax, without spin, and the atoms and the other core electrons are held. That cost less the 1s level's depth is set against its mean over eight O, or two atoms of that metal, drawn at random from the perfect cell, and the difference is added to the initial-state shift. A defect's cell is aligned with the perfect one on the levels of the half of the atoms that lie furthest from the defect. The atoms described are any hydroxyl's O, the nearest metal to any H on metal and, where electrons are trapped, the nearby metal or pair of metals whose spheres gain most s electrons in r²SCAN. Beside an H, those must also match the metals that hold the electrons in our DFT code. If that leaves no O or no metal, the most changed one is added, which is that within 4 Å whose 1s level the defect moves most, up or down. In, Ga and Zn count as bonded to O within 2.65, 2.35 and 2.5 Å, and to H within 2.45, 2.2 and 2.25, and H to O within 1.3.", "film's_making": "The film is modelled by 7 cubic, periodic and stoichiometric cells of 174 atoms, with no surface and no hydrogen of their own. A learned potential cooled each from a melt, at 30 K/ps from 1,900 to 700 K, at no pressure. Most compositions were cooled more slowly, but those like this one then tend to crystallise. 1 more of this film's cells was dropped for beginning to crystallise. r²SCAN relaxed the cells to zero pressure, though a cube keeps a shear stress of about 1 GPa, and aged them: it put a vacancy (neutral, and +2) or a proton at each O, or a hydride beside each metal atom, relaxed, undid that and relaxed again, and kept any form that was over 0.04 eV lower with no O–O or metal–metal bond. A wider search can still find lower ones. A sputtered or ALD film isn't made so, and its structure may differ.", "known_errors": "An initial-state shift can have the wrong sign beside a defect: in our first 450 or so defects, r²SCAN's hole added 0.4 to 1.0 eV at a hydroxyl, and took 0.3 to 1.0 eV from a metal with trapped electrons, 0.2 ± 0.1 from a hydride's metal and 0.1 ± 0.2 from an O beside a vacancy. Beside a charged defect that was alone, with no free carriers, the shifts would be roughly 0.2 eV higher for each positive charge and lower for each negative one, which can be 100% of them, and that isn't added. The few drawn atoms leave the zero of the shifts with a hole unsure by about 0.04 eV, or 8% of a shift of 0.5 eV. In five defects' cells, a cutoff of 600 eV or four k-points moved r²SCAN's shifts by at most 0.01 eV, or 2% of their mean size. Between gases, such shifts were within about 5% of those of PySCF with all electrons, though each metal had only two or three gases. No larger cell was tried, and no second code has repeated a film.", "lab_check": "Against hydroxyls' measured O 1s shifts in eight crystalline hydroxides and oxyhydroxides, r²SCAN's were 14% (0.16 eV) off on average, mostly too small, which passes our bar of 25%. LAK's and HSE06's were 12% off. In amorphous InGaZnO₄, ZnGa₂O₄ and ZnAl₂O₄, seven separations of O 1s from a metal's line, less the same in that metal's own oxide, were 92% (0.23 eV) off in r²SCAN, which misses that bar, though the sources themselves scatter by 0.1 to 0.3 eV. The shifts of metal–metal bonds in GaSe and InSe had the right sign and were 33% too small, but are too few for a test. No shift at a vacancy or a hydride was checked.", "series": "XPS shifts: added H atoms in amorphous In–Zn oxide (In:Zn = 5:1)", "cell": {"name": "cell 7, site 167", "atoms_with_no_defect": "In60 Zn12 O102", "side_Å": 13.26, "film's_density_g/cm³": 6.63}, "charge": "−1", "hydrogen_is": "a hydroxyl", "atoms_within_4_Å_of_the_defect_or_described_below,_by_their_numbers_in_this_cell,_xyz_in_Å": "H 174: 0.00 0.00 0.00; O 107: -0.05 -0.11 1.00; O 132: -0.03 0.20 -1.55; Zn 67: -1.62 1.21 -1.09; Zn 61: 0.68 -1.68 1.81; In 58: 0.52 -1.79 -1.93; In 26: -1.97 0.03 1.83; O 147: -2.95 0.24 -0.03; O 105: 1.87 2.11 0.93; In 43: 2.99 0.46 0.24; In 3: 0.09 3.08 -0.28; O 167: 2.56 -1.58 1.19; O 168: -1.36 -2.67 -1.33; O 82: 2.86 -0.17 -1.69; O 149: -2.14 -2.31 1.31; O 112: -1.12 1.74 2.78; Zn 70: -2.97 -1.83 -0.41; In 41: 1.52 0.97 -3.03; In 36: 1.02 1.82 2.93; O 74: 1.57 -0.16 3.34; O 156: 1.23 2.89 -2.14; O 81: 0.69 -3.68 1.37", "about_this_form": ["In r²SCAN this form's highest filled level lies over the conduction edge or within 0.3 eV of it, so in a larger cell the band may take its electrons.", "Its H is bonded as at charge +1, and metals nearby trap the two further electrons. Except in Ga-rich films with no In, such forms nearly always lie over their site's form at +1 in HSE06, even with the Fermi level at the conduction edge.", "The film doesn't go back once this defect is undone, so its changes include a lasting rearrangement."], "atoms": [{"line": "O 1s of atom 107", "is": "a hydroxyl's O", "neighbours_(and_how_many_O_each_metal_has)": "Zn at 1.91 Å (5 O), In at 2.10 Å (5 O); H at 1.005 Å", "from_the_defect_Å": 1.0, "in_the_perfect_film": "Zn at 2.00 Å (4 O), Zn at 2.07 Å (5 O), In at 2.14 Å (4 O), In at 2.50 Å (5 O)", "moved_from_there_Å": 1.21, "initial-state_shift_in_r²SCAN_eV": 0.29, "of_which_the_change_from_the_perfect_film_eV": -0.04, "shift_with_the_hole_eV": {"r²SCAN": 0.94, "LAK": 1.05, "HSE06": 0.89}}, {"line": "In 3d of atom 3", "is": "a metal with a share of the trapped electrons", "neighbours": "O at 2.13, 2.19 and 2.36 Å; nearest metal Zn at 2.66 Å", "from_the_defect_Å": 3.1, "in_the_perfect_film": "O at 2.07, 2.09, 2.11, 2.22 and 2.33 Å; nearest metal Zn at 3.00 Å", "moved_from_there_Å": 0.26, "s_electrons_gained_in_r²SCAN": 0.24, "initial-state_shift_in_r²SCAN_eV": 0.42, "of_which_the_change_from_the_perfect_film_eV": 0.08, "shift_with_the_hole_eV": {"r²SCAN": -0.25, "LAK": -0.25, "HSE06": -0.3}}], "other_atoms_within_4_Å": {"columns": "the atom (and its neighbours), its distance from the defect in Å, its initial-state shift in r²SCAN, and the change in that from the perfect film, in eV", "rows": ["O 132 (In2Zn) 1.56 -0.20 0.22", "Zn 67 (3 O, was 4 O) 2.30 0.70 0.33", "Zn 61 (5 O) 2.56 -0.19 -0.23", "In 58 (5 O, was 4 O) 2.68 0.08 0.11", "In 26 (5 O) 2.69 0.47 -0.27", "O 147 (In2Zn2) 2.96 0.69 0.18", "O 105 (In4) 2.97 0.61 -0.05", "In 43 (5 O) 3.03 0.32 0.04", "O 167 (In3Zn) 3.23 -0.13 0.07", "O 168 (In3Zn) 3.28 0.25 0.29", "O 82 (In3) 3.33 -0.38 -0.07", "O 149 (In3Zn, was In2Zn2) 3.41 -0.41 -0.11", "O 112 (In3) 3.46 0.11 0.04", "Zn 70 (4 O) 3.51 0.05 -0.02", "In 41 (6 O, was 5 O) 3.52 -0.19 0.04", "In 36 (5 O) 3.60 0.08 0.27", "O 74 (In3Zn, was In3) 3.69 -0.24 0.17", "O 156 (In2Zn) 3.80 0.20 0.02", "O 81 (In3Zn) 3.98 0.09 0.33"]}, "initial-state_shifts_in_r²SCAN_of_the_cell's_101_O_other_than_a_hydroxyl's": {"mean_change_from_the_perfect_film_of_the_11_within_4_Å_eV": 0.1, "greatest_eV": {"here": 0.69, "at_the_same_sites_in_the_perfect_film": 0.73}, "number_over_+0.8_eV": {"here": 0, "at_the_same_sites_in_the_perfect_film": 0}}, "rough_addition_to_the_shifts_beside_the_defect_if_it_were_alone,_with_no_background_or_free_carriers,_as_a_point_charge_in_the_film's_calculated_static_permittivity_eV": -0.17, "mean_seconds_for_one_hole_on_16_vCPUs,_with_the_last_two_starting_from_r²SCAN's_orbitals": {"the start in PBEsol": 212, "r²SCAN": 316, "LAK": 510, "HSE06": 2119}, "run_times": ["r²SCAN ground state, with core levels and field gradients, in VASP, 2 runs (174 to 175 atoms): 414 to 468 s each on 16 vCPUs (Intel Xeon).", "single points with a core hole in r²SCAN, then LAK, then HSE06, in VASP, 2 runs (175 atoms): 2,709 to 3,607 s each on 16 vCPUs (AMD EPYC, Intel Xeon).", "LAK ground state, with core levels and field gradients, in VASP (175 atoms): 1,019 s on 16 vCPUs (AMD EPYC).", "HSE06 ground state, with core levels and field gradients, in VASP (175 atoms): 2,301 s on 16 vCPUs (Intel Xeon)."]}